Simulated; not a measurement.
{"formula": "In2TeS5", "space_group": "P1", "property": "piezoelectric response", "method": {"name": "r²SCAN+rVV10, from the Berry phases and stresses of strained cells, the Born charges and the vibrations at Γ, at 0 K, with the response to a field in r²SCAN", "program": "dft", "known_error": "In our tests of r²SCAN on three crystals like wurtzite, d₃₃ was 2 to 20% from the measured one, and a soft crystal's coefficients, or those whose electrons' and atoms' parts largely cancel, can be much further off."}, "notes": ["The coefficients are the independent ones of one domain, in Voigt's notation, with x along a and y in the plane of a and b. e is for a held strain, and d for a free crystal.", "The values leave out spin–orbit coupling.", "The remaining notes are on the crystal's structure and ground state.", "The gap in r²SCAN+rVV10 is typically 20 to 30% too narrow, by our tests."], "values": {"largest_longitudinal_e_C_per_m2": 1.11, "largest_longitudinal_d_pC_per_N": null, "largest_shear_d_pC_per_N": null, "size_of_hydrostatic_d_pC_per_N": null, "largest_longitudinal_g_mV_m_per_N": 311, "largest_thickness_coupling_k2_percent": 10.9, "largest_shear_thickness_coupling_k2_percent": 17.7, "largest_clamped_film_e31f_C_per_m2": 0.84, "largest_harvesting_figure_GPa": 3.8, "e_C_per_m2": {"e11": 0.73, "e12": -0.14, "e13": 0.51, "e14": 0.02, "e15": -0.19, "e16": -0.1, "e21": -0.28, "e22": 0.23, "e23": -0.04, "e24": -0.09, "e25": 0.09, "e26": -0.09, "e31": -0.22, "e32": -0.25, "e33": 0.04, "e34": -0.13, "e35": 0.56, "e36": 0.09}, "d_pC_per_N": null}, "structure": {"cell": {"a": 6.708, "b": 6.809, "c": 6.78, "alpha": 112.81, "beta": 98.18, "gamma": 120.93}, "sites": [["In", "1a", 0, 0, 0], ["In", "1a", 0.2799, 0.6276, 0.8817], ["Te", "1a", 0.0025, 0.5732, 0.2922], ["S", "1a", 0.2342, 0.4301, 0.4095], ["S", "1a", 0.239, 0.9212, 0.7754], ["S", "1a", 0.3258, 0.9517, 0.2963], ["S", "1a", 0.6328, 0.6148, 0.9713], ["S", "1a", 0.8805, 0.2384, 0.8499]], "relaxed_in": "r²SCAN+rVV10", "starting_structure": "a calculated one from the Alexandria database"}, "ground_state": {"method": "r²SCAN+rVV10", "program": "dft", "energy_above_hull_meV_per_atom": 114, "magnetic_order": "none"}, "notes_on_the_results": {"notes": ["Elastic constants, with the atoms free and no field: C₁₁ = 47.8, C₁₂ = 21.8, C₁₃ = 18.4, C₂₂ = 39.1, C₂₃ = 14.6, C₃₃ = 39.1, C₄₄ = 11.9, C₅₅ = 7.6 and C₆₆ = 17.6 GPa, among others.", "The longitudinal e is largest in size along (x, y, z) = (−0.79, 0.17, 0.59), at −1.11 C/m². Of that, +0.24 comes from the electrons with the atoms held, and −1.35 from the atoms' shifts.", "A plate's most nearly longitudinal thickness vibration has a coupling k² of up to 10.9%, with the plate's normal along (x, y, z) = (−0.89, 0.04, 0.45). Along it, the static permittivity with the cell held is 20.5, and the stiffness against stretching is 49 GPa. A shear thickness vibration's k² is up to 17.7%, with the normal along (x, y, z) = (−0.56, 0.76, 0.34). Its motion is along (x, y, z) = (0.60, 0.68, −0.43), with an e of 0.53 C/m² in size and a stiffness at zero field of 8.7 GPa. The static permittivity along that normal is 17.0.", "In a film that its substrate holds in the plane, the transverse coefficient e₃₁,f, which is the charge on its faces for a stretch in the plane, is up to 0.84 C/m² in size, with the film's normal along (x, y, z) = (0.24, −0.17, 0.96). With that normal, e₃₁,f is −0.84 C/m² for a stretch along (x, y, z) = (0.80, −0.53, −0.29), against −0.31 for one across that. Of the −0.84, +0.16 comes from the electrons with the atoms held, and −1.00 from the atoms' shifts, to which the vibration at 42 cm⁻¹ (59% In and 38% S, by kinetic energy) gives −0.52. The harvesting figure e₃₁,f²/ε is up to 3.8 GPa, with the normal along (x, y, z) = (−0.26, 0.96, 0.07), where e₃₁,f is 0.67 C/m² in size and the film's relative permittivity is 13.1.", "The strain coefficients d are too unsure to count one by one, since together they would change by more than a quarter with C₁₁, C₂₂, … C₆₆ each 1 GPa stiffer and the vibrations stiffer by their likely error. Most of that change comes from the elastic constants. So stiffened, the largest longitudinal d would be 37.3 pC/N and the largest shear coefficient would be 71.3 pC/N. A plate's largest voltage coefficient g is less sensitive, and is 311 mV m/N in size, with the field along (x, y, z) = (0.67, 0.21, 0.71). The hydrostatic coefficient is too unsure to count as a result, since a small error in the forces would change it by more than a quarter.", "Those oversensitive figures came out as follows: the largest longitudinal d 49.8 pC/N, the largest shear coefficient 103.0 pC/N and the hydrostatic coefficient 16.9 pC/N."]}, "run_times": {"this_property": ["r²SCAN+rVV10 finite-difference Γ-point phonons with their ground state (8 atoms, 80 k-points): 3.5 min on 16 vCPUs (AMD EPYC).", "r²SCAN DFPT permittivity and Born charges with their ground state (8 atoms, 80 k-points, further k-points of its own for the field's response): 38 s on 16 vCPUs (AMD EPYC).", "r²SCAN+rVV10 single point with Berry-phase polarisation, 13 runs (8 atoms, 4×4×4 k-mesh): 75 to 89 s each on 4 vCPUs (AMD EPYC), summing to 18 min.", "Together these used 2.3 vCPU-hours."]}}